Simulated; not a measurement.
{"formula": "K2VCl6", "space_group": "Pnnm", "property": "magnetic ground state among collinear orders", "method": {"name": "r²SCAN+U+rVV10 (U = 1 eV on V)", "program": "dft", "known_error": "On oxides and halides with a U in our tests, it told rightly whether a magnet has a net moment or is an antiferromagnet in 158 of 184, missed measured ordered moments by 0.3 μB on average, and gave an order to 10 of 11 that really have none. Its competing phases and elements may have used any of our builds. Put on one zero, their energies agreed within 0.13 meV per atom in nine of ten, but about one magnetic run in fifty ended in another state."}, "notes": ["The moments are spins alone, and a site's is that within a sphere whose radius is about 0.4 of its atom's shortest bond.", "The crystal's structure is within 0.1 Å of space group P4/mnc.", "In our tests on five chlorides and bromides, the gap in r²SCAN with a U was up to 1.5 eV too narrow.", "A U can give moments to a compound with one d electron that really has none, as it does the metal SrVO₃, and VO₂, whose ions really pair.", "With a U, an order of the d orbitals can distort a crystal far more than it really does."], "caution": "Some of these results are doubtful; see the notes after them.", "values": {"magnetic_order": "ferromagnetic", "kind_of_order_is_decided_in_this_method": false, "net_moment_μB_per_formula_unit": 1.0, "magnetisation_T": 0.052, "site_moments_μB": {"V": 0.97}, "list_of_orders": [{"order": "parallel spins", "energy_meV_per_magnetic_atom": 0}, {"order": "spins opposed in all of the V–V pairs at 6.66 Å, all at 6.70 Å and half at 6.89 Å", "energy_meV_per_magnetic_atom": 0.2}, {"order": "spins opposed in all of the V–V pairs at 6.66 Å, none at 6.70 Å and half at 6.89 Å", "energy_meV_per_magnetic_atom": 0.2}, {"order": "spins opposed in none of the V–V pairs at 6.66 Å, all at 6.70 Å and half at 6.89 Å", "energy_meV_per_magnetic_atom": 0.3}]}, "structure": {"cell": {"a": 6.657, "b": 6.703, "c": 10.026}, "sites": [["K", "4e", 0, 0, 0.2496], ["V", "2c", 0, 0.5, 0], ["Cl", "4f", 0, 0.5, 0.2336], ["Cl", "4g", 0.2099, 0.2271, 0], ["Cl", "4g", 0.2727, 0.7108, 0]], "relaxed_in": "r²SCAN+U+rVV10 (U = 1 eV on V)", "starting_structure": "a guess, made by putting other elements into another crystal's structure, and relaxing or resizing it with learned potentials"}, "ground_state": {"method": "r²SCAN+U+rVV10", "program": "dft", "energy_above_hull_meV_per_atom": 0}, "notes_on_the_results": {"notes": ["By their coarse meshes of k-points, the list's energies can be several meV off.", "The lowest orders that were compared lie within 1 meV per magnetic atom of each other, so in this method the crystal would order only below about 10 K, if at all, unless other pairs of spins couple more strongly.", "The crystal's relaxation began in space group P4/mnc with 18 atoms in the primitive cell, and didn't keep that symmetry.", "The magnetic order is undecided, since the lowest states are too close to rank with confidence. One of them has opposed spins and no net moment, and the values are for another.", "This is the lowest state found from seven collinear starts. The list's distances and energies, per V, are from rougher runs with fewer k-points, on the structure relaxed from parallel spins. With the full k-points, and relaxed only where that promised a gain, the best other state lies 0.2 meV per V higher. The gap depends on the order: in r²SCAN+U+rVV10 and on the same k-points, another state, with opposed spins and no net moment, has a gap that is 0.27 eV wider. The list leaves out further states, from +0.4 up.", "The electrons with a U may settle in several states, and this is the lowest that a search found in this cell. The orbitals with a U have less symmetry than the starting structure, and the atoms were free to follow. A run that starts from free atoms' orbitals, with high parallel spins, ends instead in a metal. That lies 31 meV per atom above the lowest state that a search of the orbitals finds, with both on a starting guess that a learned potential had relaxed and DFT hadn't."]}}